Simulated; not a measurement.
{"formula": "LaAlO3", "space_group": "R-3c", "property": "doping limits", "method": {"name": "r²SCAN supercells of the charged native defects, at one k-point, corrected for their size, and set against HSE06's band edges, with the energies of some that come near setting a limit from a larger supercell of 200 atoms", "program": "VASP 6.6.1, with our DFT code for the band edges and the permittivity, and pydefect 0.10.1 for the correction", "known_error": "Where two crystals' limits differed by 0.75 eV or more, the one with the lower value had reached the higher measured carrier density in 26 of 26 p-type pairs, mostly against three oxides, and 36 of 47 n-type ones, and in wide gaps the limits can be too hopeful by 0.7 eV or more."}, "notes": ["The limits are from vacancies of La, Al and O; interstitial La, Al and O; the antisites O on La, O on Al, La on O and Al on O. Net charges are in brackets, with any spin. With its electrons paired, each is taken at its usual charges, or, if it has none, at growing charges of both signs, up to one that is too great for it, and beyond 4 only as far as its ions' full charges lead. Unpaired electrons are tried where one of those states has a level for them. A listed state needn't be the defect's stable one anywhere in the gap, and at a high charge may include carriers that the host traps beside it. The supercell has 80 atoms, and its images lie 10.7 Å apart. There, at one mean-value k-point, away from Γ, VASP relaxed 71 defect structures with PBEsol, and then, with r²SCAN, each defect's best at each charge that it held. A relaxation stops, often at its first step in the second functional, once it is predicted to gain under 4 meV more in the first or 8 meV in the second, and that gain is counted. One that runs out of steps may have up to 50 meV left. The size correction (after Kumagai and Oba) uses a static permittivity of 26 to 29 by axis.", "A limit is the Fermi level at which the first of these native defects costs nothing, and says nothing of whether a dopant dissolves or is shallow.", "The remaining notes are on the crystal's structure and ground state.", "The gap in r²SCAN is typically 20 to 30% too narrow, by our tests."], "caution": "Some of these results are doubtful; see the notes after them.", "values": {"host_band_gap_eV": 5.31, "p_type_limit_above_valence_band_eV": 0.91, "n_type_limit_below_conduction_band_eV": 0.11, "growth_for_these_limits": "the best for each doping"}, "structure": {"cell": {"a": 5.368, "c": 13.11}, "sites": [["La", "6a", 0, 0, 0.25], ["Al", "6b", 0, 0, 0], ["O", "18e", 0.4704, 0, 0.25]], "relaxed_in": "r²SCAN", "starting_structure": "a measured one from the Crystallography Open Database"}, "ground_state": {"method": "r²SCAN", "program": "our DFT code", "energy_above_hull_meV_per_atom": 0, "magnetic_order": "none"}, "notes_on_the_results": {"notes": ["Aligned by the mean electrostatic potential, HSE06's valence-band top lies 0.78 eV below r²SCAN's, and its conduction-band bottom 0.15 eV above r²SCAN's, whose gap is 4.38 eV with the supercell's settings. The chemical potentials are bounded by the crystal's competing phases, calculated in our DFT code with r²SCAN at 0 K, and by O₂ at 1000 K and 1 bar, with free energies from CODATA and the NIST-JANAF tables. Any lower form of its own formula is ignored.", "With r²SCAN, VASP also relaxed the defects that come within 0.2 eV of setting a limit in a larger supercell, of 200 atoms whose images lie 14.2 Å apart, and corrected them likewise. That changed their energies by −0.23 eV for the O vacancy (2+), −0.08 eV for the La vacancy (3−) and +0.04 eV for the Al vacancy (3−). The results include those changes, while the structures and the other defects' energies are the first cell's. The first cell alone gave a p-type limit of 0.80 eV and an n-type limit of 0.09 eV. In our tests, doubling the cell once more moved such defects' pinning levels by 0.03 eV on average, either way, and by 0.16 at most.", "p-type limit: 0.91 eV, counted from the valence-band top into the gap. With the Fermi level there, the O vacancy (2+) costs nothing. This is in the growth that favours p-type doping most, with chemical potentials, counted from the elements at 0 K, of −8.16 eV for La, −6.62 eV for Al and −1.10 eV for O, in equilibrium with O₂ gas at 1000 K and 1 bar and solid Al₂O₃ from the Materials Project.", "In that growth, with the Fermi level at the valence-band top, the formation energies, in the order in which the donors would pin it, are −1.83 eV for the O vacancy (2+), 2.70 eV for Al on O (5+), 2.36 eV for interstitial Al (3+), 4.25 eV for Al on O (4+, spin 1/2), 5.33 eV for La on O (5+), 1.73 eV for the O vacancy (+, spin 1/2), 8.59 eV for La on O (4+, spin 1/2), 6.57 eV for Al on O (3+), 8.11 eV for interstitial La (3+), 6.85 eV for interstitial Al (2+, spin 1/2), 11.82 eV for La on O (3+, spin 1), 10.95 eV for Al on O (2+, spin 1/2), 12.08 eV for interstitial La (2+, spin 1/2), 7.53 eV for O on Al (+), 15.97 eV for La on O (2+, spin 1/2), 15.59 eV for Al on O (+) and 20.69 eV for La on O (+, spin 1). Around the O vacancy (2+), its 2 nearest Al (at first 1.90 Å away) move about 0.2 Å outwards.", "n-type limit: 0.11 eV, counted from the conduction-band bottom into the gap. With the Fermi level there, the La vacancy (3−) costs nothing. The mean of this limit and that from DD-RSH-CAM's edge is too near zero to tell whether n-type doping is hindered. This is in the growth that favours n-type doping most, with chemical potentials, counted from the elements at 0 K, of −0.76 eV for La, −0.43 eV for Al and −5.63 eV for O, in equilibrium with solid LaAl₂ from the Materials Project and solid La₂O₃ from the Materials Project.", "In that growth, with the Fermi level at the conduction-band bottom, the formation energies, in the order in which the acceptors would pin it, are −0.34 eV for the La vacancy (3−), −0.13 eV for the Al vacancy (3−), 4.63 eV for O on Al (5−), 5.05 eV for O on La (5−), 6.90 eV for O on La (4−, spin 1/2), 4.34 eV for interstitial O (2−), 4.72 eV for the Al vacancy (2−, spin 1/2), 4.72 eV for the La vacancy (2−, spin 1/2), 7.77 eV for O on La (3−), 8.13 eV for O on Al (3−), 10.02 eV for Al on O (3−), 9.67 eV for Al on O (2−, spin 1/2), 10.93 eV for O on La (2−, spin 1/2), 11.39 eV for O on Al (2−, spin 1/2), 6.61 eV for interstitial O (−, spin 1/2), 9.55 eV for Al on O (−), 13.71 eV for La on O (−), 14.68 eV for O on La (−) and 15.22 eV for O on Al (−). Where a defect costs more at a greater charge, by these energies it never takes that charge with the Fermi level in the gap. For O on Al (4−) there is only a rough estimate from PBEsol, by which it would pin the Fermi level later. Around the La vacancy (3−), its 12 nearest O (at first 2.53 to 2.84 Å away) move about 0.1 Å outwards.", "HSE06 often falls short in a gap this wide. DD-RSH-CAM, a hybrid whose exact exchange follows the crystal's screening in r²SCAN, puts the band edges 6.3 eV apart, by our DFT code and without spin–orbit coupling. In oxides that is often 0.5 eV or more too wide. With its edges in place of HSE06's, the same defects would give a p-type limit of 1.62 eV and an n-type limit of 0.44 eV. In our tests on four oxides and nitrides, published n-type limits lay within about 0.2 eV of DD-RSH-CAM's, and three p-type ones between the two hybrids'.", "O on La (+), O on Al (3+) and O on Al (2+) are left out, since each doesn't hold that charge here, and takes electrons from the valence band or from distant atoms. La on O (3−) and La on O (2−) are left out, since each doesn't hold that charge here, and gives electrons to the conduction band or to distant atoms. Whether a defect holds a charge was tested only in PBEsol or r²SCAN, so a state that is left out might be held with the Fermi level between r²SCAN's band edge and HSE06's. The n-type limit lies beyond r²SCAN's own band edge, so such a state could pin the Fermi level sooner. A hole or an electron in a wide orbital that is made of a band's own states is taken to move with that band's edge from r²SCAN to HSE06. The formation energies above include that change, which is 0.78 eV for the La vacancy (2−, spin 1/2) and 0.78 eV for the Al vacancy (2−, spin 1/2)."]}, "run_times": {"this_property": ["Our DFT code, r²SCAN single point (10 atoms, 108 k-points): 4 s on 4 vCPUs (AMD EPYC).", "Our DFT code, HSE06 single point with band energies (10 atoms, 4×4×4 k-mesh, bands at 1 k-point): 13 s on 16 vCPUs (AMD EPYC).", "Our DFT code, r²SCAN single point with band energies (10 atoms, 6×6×6 k-mesh, bands at 4 k-points): 5 s on 4 vCPUs (AMD EPYC).", "Our DFT code, r²SCAN DFPT Γ-point phonons, permittivity and Born charges with their ground state (10 atoms, 108 k-points, further k-points of its own for the field's response): 20 s on 16 vCPUs (Intel Xeon).", "pydefect, finite-size charge corrections, 113 runs: 2 to 4 s each on 4 vCPUs, summing to 5.0 min.", "Our DFT code, r²SCAN DFPT permittivity and Born charges with their ground state (10 atoms, 108 k-points, further k-points of its own for the field's response): 36 s on 4 vCPUs (Intel Xeon).", "Our DFT code, RPA@r²SCAN dielectric matrix at one q-point with its ground state (10 atoms, 4 k-points, 979 empty bands, 150 eV screening cutoff): 6 s on 16 vCPUs (Intel Xeon).", "Our DFT code, DD-RSH-CAM single point (10 atoms, 4×4×4 k-mesh): 28 s on 16 vCPUs (AMD EPYC).", "Our DFT code, DD-RSH-CAM's screened stand-in single point with band energies (10 atoms, 4×4×4 k-mesh, bands at 1 k-point): 19 s on 16 vCPUs (AMD EPYC).", "Its runs, timed or not, include those on the perfect crystal, and any on an element, but not those behind its hull of competing phases."]}}